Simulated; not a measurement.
{"formula": "Mg2AgAu9", "space_group": "P4/mmm", "property": "orbital make-up of the electronic states", "method": {"name": "r²SCAN, with Löwdin's projections of the states", "program": "our DFT code", "known_error": "In our tests on 61 crystals, our DFT code and VASP agreed within 0.05 eV on a centre and 1 point on a share nine times in ten, but another choice of orbitals often changes a share by 10 to 60% of itself, and typically moves a centre by 0.1 eV, or by 0.3 for an early metal's d and 0.7 for a metal's p."}, "notes": ["Our DFT code projects the states on free atoms' orbitals, made orthogonal by Löwdin's method, and our own script averages over energy, so counts and shares are approximate.", "A shell's centre is the mean energy of the middle 80% of its filled states, over all its element's atoms, and its marks are the means around their 10% and 90% points. Its count includes its share of the bonds, so a formally empty shell has one too.", "Energies are from the Fermi level, and states are counted down to −12 eV. A shell may have gaps between its marks, so its centre is a mean and needn't be a level. Weight in a distant band can pull a mark far out, and the centre too.", "Densities of states are of both spins, and are converged to about 5%, except beside narrow peaks and in dips. Those at the Fermi level are averaged over about 0.1 eV, so beside a steep edge they take in its tail.", "These states are calculated without spin–orbit coupling, which would split Au 5d."], "caution": "Some of these results are doubtful; see the notes after them.", "structure": {"cell": {"a": 4.096, "c": 12.391}, "sites": [["Mg", "2g", 0, 0, 0.332], ["Ag", "1a", 0, 0, 0], ["Au", "1c", 0.5, 0.5, 0], ["Au", "2e", 0, 0.5, 0.5], ["Au", "2h", 0.5, 0.5, 0.3344], ["Au", "4i", 0, 0.5, 0.1694]], "relaxed_in": "r²SCAN", "starting_structure": "a calculated one from the Alexandria database"}, "values": {"filled_shells": {"Ag 4d": {"electrons_per_atom": 9.9, "centre_eV": -4.61, "lower_mark_eV": -6.4, "upper_mark_eV": -3.0}, "Au 5d": {"electrons_per_atom": 9.8, "centre_eV": -4.69, "lower_mark_eV": -6.5, "upper_mark_eV": -2.8}}, "states_at_the_fermi_level_per_eV_per_atom": 0.28, "mean_states_per_eV_per_atom_in_ranges_from_the_fermi_level": {"−1.5 to 0 eV": 0.25, "−0.3 to 0 eV": 0.29, "0 to 0.3 eV": 0.3, "0 to 1.5 eV": 0.27}, "shares_at_the_fermi_level_percent": {"Au 5d": 23, "Ag 4d": 1, "the rest": 76}, "states_at_the_fermi_level_per_eV_per_atom_of_its_element": {"Ag 4d": 0.03, "Au 5d": 0.088}}, "ground_state": {"method": "r²SCAN", "program": "our DFT code", "energy_above_hull_meV_per_atom": 8, "magnetic_order": "none"}, "notes_on_the_results": {"notes": ["Within 1.5 eV of the Fermi level the density of states, per eV and atom and averaged over about 0.1 eV, is highest (0.31) at −0.40 eV. Within 1.5 eV of the Fermi level it is lowest (0.16) at −0.85 eV.", "The rest of the states lies in shells that aren't named, such as most elements' outer s, or in no orbital, as between the atoms. At the Fermi level it is so large that the named shells are a poor description. Most metals' empty p shells aren't projected on, so their neighbours' counts and shares take in part of that weight."]}, "run_times": {"this_property": ["Our DFT code, r²SCAN single point with density of states (12 atoms, 243 k-points, 1,536-point k-mesh for the density of states): 25 s on 16 vCPUs (AMD EPYC)."]}}